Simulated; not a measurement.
{"formula": "LaCuNb2O7Br", "space_group": "P4/mmm", "property": "relaxed structure and formation energy", "method": {"name": "r²SCAN", "program": "dft", "known_error": "On oxides and halides in our tests, it missed measured formation enthalpies by 0.07 eV per atom and volumes by 1% on average. Its competing phases and elements may have used any of our builds. Put on one zero, their energies agreed within 0.13 meV per atom in nine of ten, but about one magnetic run in fifty ended in another state."}, "notes": ["A learned potential took the relaxation's first steps, and DFT finished it. No distortion of lower symmetry was looked for, except any that an order of spins or orbitals brings, so the crystal may be unstable against one.", "The hull is built from a list of measured and predicted phases of these elements, in the same method. Most of those were relaxed by a learned potential and then loosely by DFT, which in a few left the potential's cell as it was.", "In our tests the cohesive energies of 22 transition metals missed by 0.4 eV per atom on average, and a compound carries its elements' errors in proportion.", "A label such as O1 counts that element's sites, in the structure's order.", "A real form can lie above another if it is made at high pressure or temperature. DFT can also misrank two forms, as r²SCAN puts rutile above anatase, and hcp Co above bcc.", "Its gap is called direct or indirect in the zone of the magnetic cell, which is twice as large as the crystal's primitive cell and folds its bands.", "r²SCAN can choose the wrong magnetic order, or give one to a crystal that really has none."], "caution": "Some of these results are doubtful; see the notes after them.", "values": {"formation_energy_eV_per_atom": -2.64, "energy_above_hull_meV_per_atom": 37, "cohesive_energy_eV_per_atom": 6.13, "band_gap_eV": 0.38, "gap_is_direct": false, "least_direct_gap_eV": 0.47, "density_g_per_cm3": 5.43, "volume_Å3_per_atom": 14.79, "magnetic_order": "antiferromagnetic", "kind_of_order_is_decided_in_this_method": true, "net_moment_μB_per_formula_unit": 0.0, "dimensions_of_bonding": 3, "is_polar": false, "nearest_neighbours_Å": {"Nb–O": 1.78, "Cu–O": 1.83, "La–O": 2.66, "Cu–Br": 2.75}, "neighbours": {"La": "12 O (8 at 2.66 and 4 at 2.75 Å) [LaO₁₂ cuboctahedron]", "Cu": "2 O at 1.83 Å (180° apart) and 4 Br at 2.75 Å [CuO₂Br₄ octahedron, uneven bonds]", "Nb": "6 O (1 at 1.78, 4 at 1.99 and 1 at 2.24 Å) [NbO₆ octahedron, uneven bonds, angles 78 to 102°]", "O1": "2 Nb at 2.24 Å (180° apart) and 4 La at 2.75 Å", "O2": "1 Nb at 1.78 Å and 1 Cu at 1.83 Å (Nb–O–Cu 180°)", "O3": "2 Nb at 1.99 Å (155° apart) and 2 La at 2.66 Å", "Br": "4 Cu at 2.75 Å"}, "shortest_distances_of_other_pairs_Å": {"La–Nb": 3.55, "Cu–Nb": 3.61, "La–La": 3.89, "Cu–Cu": 3.89, "Nb–Nb": 3.89}, "lowest_mixture_of_other_formulas": [{"formula": "LaNb3O9", "space_group": "P2_1/m", "share_of_atoms": 0.542, "formation_energy_eV_per_atom": -3.14, "structure_is_from": "Alexandria"}, {"formula": "LaNbO4", "space_group": "C2/c", "share_of_atoms": 0.25, "formation_energy_eV_per_atom": -3.424, "structure_is_from": "the Materials Project"}, {"formula": "CuBr2", "space_group": "C2/m", "share_of_atoms": 0.125, "formation_energy_eV_per_atom": -0.443, "structure_is_from": "the Materials Project"}, {"formula": "CuO", "space_group": "C2/c", "share_of_atoms": 0.083, "formation_energy_eV_per_atom": -0.771, "structure_is_from": "the Materials Project"}], "energy_above_that_mixture_meV_per_atom": 37}, "structure": {"cell": {"a": 3.894, "c": 11.702}, "sites": [["La", "1a", 0, 0, 0], ["Cu", "1d", 0.5, 0.5, 0.5], ["Nb", "2h", 0.5, 0.5, 0.1917], ["O", "1c", 0.5, 0.5, 0], ["O", "2h", 0.5, 0.5, 0.3435], ["O", "4i", 0, 0.5, 0.1554], ["Br", "1b", 0, 0, 0.5]], "relaxed_in": "r²SCAN", "before_relaxation": {"source": "a calculated one from the Materials Project", "space_group": "P4/mmm", "cell": {"a": 3.947, "c": 11.815}, "sites": [["La", "1a", 0, 0, 0], ["Cu", "1d", 0.5, 0.5, 0.5], ["Nb", "2h", 0.5, 0.5, 0.1913], ["O", "1c", 0.5, 0.5, 0], ["O", "2h", 0.5, 0.5, 0.344], ["O", "4i", 0, 0.5, 0.1552], ["Br", "1b", 0, 0, 0.5]]}}, "notes_on_the_results": {"notes": ["Through its 12 O, La shares faces with 4 La and 8 Nb, and corners with 4 La. Through its 2 O and 4 Br, Cu shares edges with 4 Cu, and corners with 4 Cu (Cu–Br–Cu 180°) and 2 Nb. Through its 6 O, Nb shares faces with 4 La, and corners with 1 Cu and 5 Nb (Nb–O–Nb 155 to 180°).", "The formation energy is relative to double hcp La, fcc Cu, bcc Nb, O₂ molecules and solid Br₂.", "Another structure of this formula, one from the Materials Project in space group Pbam, lies 10 meV per atom below the crystal. That structure has a formation energy of −2.650 eV per atom and 14.9 Å³ per atom, and is listed with 48 atoms in its primitive cell. On its own mesh of k-points, that structure's gap is 0.8 eV in r²SCAN (a full calculation may find another magnetic order, and a gap that differs by about 1 eV).", "The relaxed crystal is itself among the listed phases, one from the Materials Project, and the Materials Project or the COD lists a sample in its space group.", "Without a U, the gap in r²SCAN of a compound with moments on an open d shell can be several times too narrow."]}, "run_times": {"relaxation_and_ground_state": ["r²SCAN single point, 11 runs: from 10 s (12 atoms, 50 k-points, spin-polarised) to 25 s (24 atoms, 72 k-points, spin-polarised, light settings) on 4 vCPUs (AMD EPYC), summing to 3.2 min.", "r²SCAN single point, 6 runs (spin-polarised): from 10 s (24 atoms, 72 k-points, light settings) to 41 s (24 atoms, 400 k-points) on 16 vCPUs (AMD EPYC), summing to 1.9 min.", "r²SCAN relaxation, 2 runs (spin-polarised, 6 steps): 13 s (12 atoms, 200 k-points) and 16 s (24 atoms, 48 k-points) on 16 vCPUs (AMD EPYC).", "r²SCAN single point with band energies, 3 runs (24 atoms, 400 k-points, spin-polarised): from 29 s (bands at 48 k-points) to 37 s (bands at 84 k-points) on 16 vCPUs (AMD EPYC), summing to 1.7 min.", "Together these used 77 vCPU-minutes."]}}